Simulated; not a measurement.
{"formula": "Ba2PdCu3Sn4", "space_group": "P-4m2", "property": "orbital make-up of the electronic states", "method": {"name": "r²SCAN, with Löwdin's projections of the states", "program": "our DFT code", "known_error": "In our tests on 61 crystals, our DFT code and VASP agreed within 0.05 eV on a centre and 1 point on a share nine times in ten, but another choice of orbitals often changes a share by 10 to 60% of itself, and typically moves a centre by 0.1 eV, or by 0.3 for an early metal's d and 0.7 for a metal's p."}, "notes": ["Our DFT code projects the states on free atoms' orbitals, made orthogonal by Löwdin's method, and our own script averages over energy, so counts and shares are approximate.", "A shell's centre is the mean energy of the middle 80% of its filled states, over all its element's atoms, and its marks are the means around their 10% and 90% points. Its count includes its share of the bonds, so a formally empty shell has one too.", "Energies are from the Fermi level, and states are counted down to −12 eV, or −17 for Ba 5p, Sn 5s and Sn 5p. A shell may have gaps between its marks, so its centre is a mean and needn't be a level. Weight in a distant band can pull a mark far out, and the centre too.", "Densities of states are of both spins, and are converged to about 5%, except beside narrow peaks and in dips. Those at the Fermi level are averaged over about 0.1 eV, so beside a steep edge they take in its tail.", "The rest of the states lies in shells that aren't named, such as most elements' outer s, or in no orbital, as between the atoms. Most metals' empty p shells aren't projected on, so their neighbours' counts and shares take in part of that weight.", "The empty d shell of Ba is projected on for the shares, and not for the counts.", "The d shell of Ba is wide enough to take in part of the neighbours' states, so its weight at the Fermi level can be too high.", "These states are calculated without spin–orbit coupling, which would split Ba 5p and Sn 5p."], "values": {"filled_shells": {"Ba 5p": {"electrons_per_atom": 6.0, "centre_eV": -13.43, "lower_mark_eV": -13.6, "upper_mark_eV": -12.6}, "Pd 4d": {"electrons_per_atom": 9.4, "centre_eV": -3.13, "lower_mark_eV": -4.2, "upper_mark_eV": -1.8}, "Cu 3d": {"electrons_per_atom": 9.8, "centre_eV": -3.0, "lower_mark_eV": -3.6, "upper_mark_eV": -2.3}, "Sn 5s": {"electrons_per_atom": 1.6, "centre_eV": -7.22, "lower_mark_eV": -9.0, "upper_mark_eV": -2.4}, "Sn 5p": {"electrons_per_atom": 3.2, "centre_eV": -2.43, "lower_mark_eV": -5.7, "upper_mark_eV": -0.4}}, "states_at_the_fermi_level_per_eV_per_atom": 0.47, "mean_states_per_eV_per_atom_in_ranges_from_the_fermi_level": {"−1.5 to 0 eV": 0.54, "−0.3 to 0 eV": 0.52, "0 to 0.3 eV": 0.47, "0 to 1.5 eV": 0.36}, "shares_at_the_fermi_level_percent": {"Sn 5p": 48, "Ba 5d": 24, "Cu 3d": 8, "Pd 4d": 6, "Sn 5s": 5, "the rest": 9}, "states_at_the_fermi_level_per_eV_per_atom_of_its_element": {"Ba 5d": 0.55, "Pd 4d": 0.3, "Cu 3d": 0.12, "Sn 5s": 0.058, "Sn 5p": 0.56}}, "structure": {"cell": {"a": 4.688, "c": 10.856}, "sites": [["Ba", "2g", 0, 0.5, 0.244], ["Pd", "1a", 0, 0, 0], ["Cu", "1b", 0.5, 0.5, 0], ["Cu", "2g", 0, 0.5, 0.6293], ["Sn", "1c", 0.5, 0.5, 0.5], ["Sn", "1d", 0, 0, 0.5], ["Sn", "2g", 0, 0.5, 0.8815]], "relaxed_in": "r²SCAN", "starting_structure": "a calculated one from the Alexandria database"}, "ground_state": {"method": "r²SCAN", "program": "our DFT code", "energy_above_hull_meV_per_atom": 65, "magnetic_order": "none"}, "notes_on_the_results": {"notes": ["Within 1.5 eV of the Fermi level the density of states, per eV and atom and averaged over about 0.1 eV, is highest (0.69) at −1.30 eV. Within 1.5 eV of the Fermi level it is lowest (0.24) at the upper end of that range."]}, "run_times": {"this_property": ["Our DFT code, r²SCAN single point with density of states, 2 runs (10 atoms, 256 k-points, 1,176-point k-mesh for the density of states): 44 to 47 s each on 16 vCPUs (AMD EPYC).", "Of these, the runs added for the analysis of the shells (methods run: r²SCAN) used 13 vCPU-minutes.", "Of these, the runs added for the analysis of the Fermi level (methods run: r²SCAN) used 12 vCPU-minutes.", "A calculation may also rest on runs that weren't added for it."]}}